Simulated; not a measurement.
{"formula": "Rb2NaMgF6", "space_group": "Fm-3m", "property": "band gap", "method": {"name": "HSE06, without phonons or spin–orbit coupling", "program": "The DFT code, with its own PAW data", "known_error": "We have no test on such magnets, and in our tests on 44 magnetic insulators of 3d metals HSE06 missed the measured gap by 0.7 eV on average."}, "notes": ["The remaining notes are on the crystal's structure and ground state.", "r²SCAN can give a metal moments that are too large, or that the real one lacks, and can choose the wrong order."], "caution": "The crystal's structure or ground state is in some doubt; see the notes after the results.", "structure": {"cell": {"a": 8.457}, "sites": [["Rb", "8c", 0.25, 0.25, 0.25], ["Na", "4a", 0, 0, 0], ["Mg", "4b", 0.5, 0.5, 0.5], ["F", "24e", 0.2668, 0, 0]], "relaxed_in": "r²SCAN", "starting_structure": "a calculated one from the Alexandria database"}, "values": {"band_gap_eV": 0.51, "gap_type": null, "least_direct_gap_eV": null, "sizes_of_the_largest_moments_within_atomic_spheres_μB": {"F": 0.17}}, "ground_state": {"method": "r²SCAN", "program": "dft", "energy_above_hull_meV_per_atom": 38, "band_gap_eV": 0.0, "magnetic_order": "ferromagnetic", "kind_of_order_is_decided_in_this_method": false}, "notes_on_the_results": {"notes": ["By itself the majority spin has a gap of 9.73 eV, and the minority spin one of 0.51.", "The band edges were sought over the whole zone, but the least direct gap wasn't.", "HSE06's state is the lowest that the DFT code found in a search among other orbitals, spin states and valences, in the ground state's cell and magnetic order.", "It lies 19 meV per atom below the state that HSE06 reaches without a search, which has no gap.", "Its electrons have less symmetry than the structure, which wasn't relaxed in that state.", "A distortion would probably widen the gap.", "The search can miss a lower state, and doesn't try orders of the charges or orbitals that need a larger cell.", "The gap is from a k-mesh of 125 points, and changes by under 1% on one of 343.", "The structure was relaxed as a metal's, since r²SCAN leaves it no gap.", "The remaining notes are on the crystal's structure and ground state.", "The magnetic order is undecided, since the lowest states are too close to rank with confidence.", "The crystal's carriers and moments are those of holes in its anions' p bands. A functional without exact exchange spreads such holes too far, and so can a hybrid on the same symmetric structure. A real crystal would probably trap them, on single anions or in bonds between two, and not be a magnetic metal."]}, "run_times": {"this_property": ["HSE06 single point (10 atoms, 5×5×5 k-mesh, spin-polarised): 3.0 min on 16 vCPUs (Intel Xeon).", "HSE06 search for a lower state of the electrons (10 atoms, 5×5×5 k-mesh, spin-polarised): 56 min on 16 vCPUs (Intel Xeon).", "HSE06 single point with a search for the band edges (10 atoms, 5×5×5 k-mesh, spin-polarised): 73 s on 16 vCPUs (Intel Xeon).", "HSE06 single point with a search for the band edges, on a denser k-mesh (10 atoms, 7×7×7 k-mesh, spin-polarised): 3.5 min on 16 vCPUs (Intel Xeon).", "Together these used 17 vCPU-hours."]}}